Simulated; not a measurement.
{"formula": "GeSbP", "space_group": "Pm", "property": "infrared spectrum", "method": {"name": "r²SCAN+rVV10, from the harmonic vibrations at Γ and the Born charges, with the response to a field in r²SCAN", "program": "dft", "known_error": "In our tests of r²SCAN on 200 measured infrared and Raman lines of 41 crystals, half of the frequencies were within 1.6% and nine in ten within 7%, soft ones worst, but no intensity was compared with a measurement."}, "notes": ["By symmetry, the optical modes are 10A′ + 5A″, seen in both Raman and infrared spectra.", "Only a few kinds of bond are examined in naming a mode's motion, so it may also stretch others.", "The lines are at their harmonic, transverse frequencies. Stability away from Γ wasn't calculated. Intensities are areas, averaged over directions and for a mole of the formula as it's written. A relative one has the largest as 100. Brackets give the direction of the field that is absorbed. Only the main shares of the kinetic energy are given.", "The values leave out spin–orbit coupling."], "caution": "Some of these results are doubtful; see the notes after them.", "values": {"infrared_active_lines": 15, "strongest_line_cm-1": null}, "structure": {"cell": {"a": 5.907, "b": 3.759, "c": 7.012, "beta": 101.31}, "sites": [["Ge", "1a", 0, 0, 0], ["Ge", "1b", 0.4553, 0.5, 0.8095], ["Sb", "1a", 0.1297, 0, 0.3887], ["Sb", "1b", 0.4925, 0.5, 0.4339], ["P", "1a", 0.5991, 0, 0.0004], ["P", "1b", 0.0549, 0.5, 0.8091]], "relaxed_in": "r²SCAN+rVV10", "starting_structure": "a calculated one from the Alexandria database"}, "ground_state": {"method": "r²SCAN+rVV10", "program": "dft", "energy_above_hull_meV_per_atom": 82, "magnetic_order": "none"}, "notes_on_the_results": {"notes": ["In r²SCAN+rVV10 the gap is only 0.28 eV, under the 0.3 eV that we ask of an infrared spectrum. So the spectrum's numbers are only as calculated, and none but the number of lines counts as a value.", "The second strongest line, at 348 cm⁻¹, is 99% as strong as the strongest, so a small error could make them change places.", "The Born charges, as means over directions and each element's atoms, are 2.01 for Ge, −0.14 for Sb and −1.86 for P. A line's dipole needn't follow from the mean Born charges, since their principal values run from 1.36 to 3.34 for Ge, from −0.80 to 0.40 for Sb and from −2.24 to −1.37 for P.", "The remaining notes are on the crystal's structure and ground state.", "In r²SCAN+rVV10, a gap as narrow as this crystal's is often half the real one, or less."]}, "run_times": {"this_property": ["r²SCAN+rVV10 finite-difference Γ-point phonons with their ground state (6 atoms, 252 k-points): 76 s on 16 vCPUs (Intel Xeon).", "r²SCAN DFPT permittivity and Born charges with their ground state (6 atoms, 252 k-points, further k-points of its own for the field's response): 90 s on 16 vCPUs (Intel Xeon).", "Together these used 44 vCPU-minutes."]}}